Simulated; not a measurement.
{"formula": "CaAl2Si3O10·3H2O", "space_group": "Cc", "property": "orbital make-up of the electronic states", "method": {"name": "r²SCAN, with Löwdin's projections of the states", "program": "our DFT code", "known_error": "In our tests on 61 crystals, our DFT code and VASP agreed within 0.05 eV on a centre and 1 point on a share nine times in ten, but another choice of orbitals often changes a share by 10 to 60% of itself, and typically moves a centre by 0.1 eV, or by 0.3 for an early metal's d and 0.7 for a metal's p."}, "notes": ["Our DFT code projects the states on free atoms' orbitals, made orthogonal by Löwdin's method, and our own script averages over energy, so counts and shares are approximate.", "A shell's centre is the mean energy of the middle 80% of its filled states, over all its element's atoms, and its marks are the means around their 10% and 90% points. Its count includes its share of the bonds, so a formally empty shell has one too.", "What a shell has below the lowest energy that is counted, as in the 2s bands of N, O and F, is left out, so its count can be short.", "Energies are from the valence-band top, and states are counted down to −12 eV. A shell may have gaps between its marks, so its centre is a mean and needn't be a level. Weight in a distant band can pull a mark far out, and the centre too.", "The shares of the highest filled and the lowest empty state are means over any states that are degenerate with them. Those within 0.3 eV can differ, since a flatter band nearby can outweigh that state.", "The empty d shell of Ca is projected on for the shares, and not for the counts.", "The d shell of Ca is wide enough to take in part of the neighbours' states, so its weight in the filled states can be too high.", "The remaining notes are on the crystal's structure and ground state.", "The gap in r²SCAN is typically 20 to 30% too narrow, by our tests."], "caution": "Some of these results are doubtful; see the notes after them.", "structure": {"cell": {"a": 6.512, "b": 18.956, "c": 9.771, "beta": 109.06}, "sites": [["Ca", "4a", -0.0048, 0.1073, -0.0096], ["Al", "4a", 0.1829, 0.0327, 0.3736], ["Al", "4a", 0.269, 0.2121, 0.537], ["H", "4a", 0.0694, 0.4685, 0.3849], ["H", "4a", 0.0214, 0.3943, 0.3104], ["H", "4a", 0.3349, 0.3075, 0.2107], ["H", "4a", 0.3644, 0.2012, 0.982], ["H", "4a", 0.434, 0.2551, 0.3432], ["H", "4a", 0.4523, 0.1597, 0.127], ["Si", "4a", 0.0756, 0.0824, 0.6392], ["Si", "4a", 0.1035, 0.3798, 0.9363], ["Si", "4a", 0.3952, 0.3329, 0.7687], ["O", "4a", 0.0172, 0.2186, 0.4003], ["O", "4a", 0.0398, 0.0988, 0.255], ["O", "4a", 0.1085, 0.0503, 0.798], ["O", "4a", 0.1061, 0.021, 0.5296], ["O", "4a", 0.135, 0.4228, 0.3764], ["O", "4a", 0.1698, 0.3622, 0.7913], ["O", "4a", 0.2488, 0.145, 0.654], ["O", "4a", 0.3258, 0.3888, 0.0724], ["O", "4a", 0.333, 0.2959, 0.6121], ["O", "4a", 0.3195, 0.1729, 0.0501], ["O", "4a", 0.4064, 0.3045, 0.3138], ["O", "4a", 0.4596, 0.049, 0.4093], ["O", "4a", 0.4713, 0.1867, 0.4653]], "relaxed_in": "r²SCAN", "starting_structure": "a calculated one from the Materials Project"}, "values": {"filled_shells": {"Al 3p": {"electrons_per_atom": 0.7, "centre_eV": -3.25, "lower_mark_eV": -5.2, "upper_mark_eV": -1.2}, "H 1s": {"electrons_per_atom": 0.3, "centre_eV": -6.27, "lower_mark_eV": -7.0, "upper_mark_eV": -3.4}, "Si 3p": {"electrons_per_atom": 0.9, "centre_eV": -3.96, "lower_mark_eV": -6.0, "upper_mark_eV": -1.7}, "O 2p": {"electrons_per_atom": 5.2, "centre_eV": -2.42, "lower_mark_eV": -6.1, "upper_mark_eV": -0.4}}, "shares_within_0.3_eV_of_the_valence_band_top_percent": {"O 2p": 98, "the rest": 1}, "shares_within_0.3_eV_of_the_conduction_band_bottom_percent": {"H 1s": 15, "O 2p": 3, "Al 3p": 2, "Si 3p": 1, "the rest": 78}, "shares_of_the_highest_filled_state_percent": {"O 2p": 98, "the rest": 1}, "shares_of_the_lowest_empty_state_percent": {"H 1s": 16, "O 2p": 1, "Al 3p": 1, "Si 3p": 1, "the rest": 82}}, "ground_state": {"method": "r²SCAN", "program": "our DFT code", "energy_above_hull_meV_per_atom": 8, "magnetic_order": "none"}, "notes_on_the_results": {"notes": ["The rest of the states lies in shells that aren't named, such as most elements' outer s, or in no orbital, as between the atoms. At the conduction-band bottom it is so large that the named shells are a poor description. Most metals' empty p shells aren't projected on, so their neighbours' counts and shares take in part of that weight."]}, "run_times": {"this_property": ["Our DFT code, r²SCAN single point with density of states, 2 runs (50 atoms, 75 k-points, 600-point k-mesh for the density of states): 4.5 to 4.7 min each on 16 vCPUs (AMD EPYC).", "Of these, the runs added for the analysis of the shells (methods run: r²SCAN) used 71 vCPU-minutes.", "Of these, the runs added for the analysis of the band edges (methods run: r²SCAN) used 75 vCPU-minutes.", "A calculation may also rest on runs that weren't added for it."]}}